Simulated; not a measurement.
{"formula": "Cs2UI4Cl2", "space_group": "C2/m", "property": "refractive index and optical absorption", "method": {"name": "r²SCAN+U by independent particles, moved to HSE06's gap, without excitons, local fields, phonons or spin–orbit coupling", "program": "dft", "known_error": "We have no test on magnets, and in our tests on 54 other crystals with direct gaps over 1.2 eV, it missed the refractive index measured below the gap by 3% on average."}, "notes": ["In a magnet one shift for all transitions is crude, and those within an ion's own shell, which colour many such crystals, are missing. With uranium, spin–orbit coupling could lower the edge by anything from almost nothing to about 1.2 eV, and no value from this spectrum is corrected for that. If p, d or f levels of uranium and I form a band edge, spin–orbit coupling mixes them, which can brighten a weak or forbidden transition, though not one that parity forbids, and can shrink the spread between polarisations. r²SCAN+U misplaces the f levels of uranium, so the transitions from or to them are unreliable.", "Spin–orbit coupling, which is left out, splits a partly filled f shell, and may change the gap and this spectrum markedly.", "The onsets share the error of HSE06's gap. We have no test on such magnets, and in our tests on four magnetic dioxides of actinides HSE06 missed the measured gap by 0.3 eV on average.", "Coordinates of k are in the reciprocal axes of the conventional cell.", "The remaining notes are on the crystal's structure and ground state.", "The ground state's moments on uranium are the spins alone, without the orbital moments that spin–orbit coupling brings. The real moments on uranium, and their order, may be quite different, or they may vanish.", "In our tests on UO₂, CeO₂ and CeF₃, the gap in r²SCAN+U was about 1 to 3 eV too narrow (against the measured gaps in Chen and Kaltsoyannis, J. Phys. Chem. C 126, 11426, 2022; Lukens et al., Chemical Science, 2023; and Itoh et al., Journal of Luminescence, 2009).", "With spin–orbit coupling a gap in r²SCAN+U is usually too narrow, so it needn't be nearer the real one than the gap without.", "r²SCAN+U can choose the wrong magnetic order, or give one to a crystal that really has none."], "caution": "The crystal's structure or ground state is in some doubt; see the notes after the results.", "values": {"refractive_index_at_long_wavelengths": 1.87, "electronic_permittivity": 3.49, "refractive_index_at_589_nm": 1.93, "refractive_index_at_589_nm_by_polarisation": {"at 48° from c": 1.86, "at 40° from a": 1.96, "along b": 1.98}, "birefringence_at_long_wavelengths": 0.089, "birefringence_at_589_nm": 0.121, "abbe_number": null, "onset_of_direct_absorption_at_1_per_μm_eV": 2.77, "onset_above_band_gap_eV": 0.22, "onset_of_direct_absorption_at_10_per_μm_eV": 4.35, "direct_absorption_at_589_nm_per_μm": 0, "efficiency_of_an_ideal_solar_cell_0.5_μm_thick_by_direct_absorption_percent": 5.6}, "structure": {"cell": {"a": 13.663, "b": 8.532, "c": 6.822, "beta": 97.78}, "sites": [["Cs", "4i", 0.3411, 0, 0.706], ["U", "2a", 0, 0, 0], ["I", "8j", 0.1026, 0.2537, 0.7869], ["Cl", "4i", 0.1462, 0, 0.2816]], "relaxed_in": "r²SCAN+U (U = 1 eV on uranium)", "starting_structure": "a calculated one from the Alexandria database"}, "ground_state": {"method": "r²SCAN+U", "program": "dft", "energy_above_hull_meV_per_atom": 8, "magnetic_order": "ferromagnetic", "kind_of_order_is_decided_in_this_method": false}, "notes_on_the_results": {"notes": ["Every transition is moved up by 0.94 eV, which makes the least direct gap 2.55 eV, as in HSE06. That is also its band gap.", "The transition across r²SCAN+U's least direct gap, at the zone-boundary point k = (0, 0, 0.5), is forbidden or nearly so: its Kane energy 2|p|²/m is under 0.01 eV. The first transition at that point whose mean Kane energy is 1 eV or more lies 2.28 eV higher.", "Some polarisation reaches 1 per μm at 2.75 eV, and at 3.25 eV all of them do, a spread of 0.50 eV. The first polarisation lies along b and the last at 38° from a, 90° apart. In between, the strongest absorption falls back to 0.28 per μm, at 2.99 eV.", "Up to 10 eV, the mean ε₂, smoothed by 0.1 eV, has peaks of 0.56 at 3.3 eV, 1.7 at 4.9 eV, 2.7 at 6.4 eV and 5.9 at 8.0 eV.", "The mean index rises by 0.0650 from 656 to 486 nm, for an Abbe number of 14.4, which doesn't count, since the crystal absorbs at or near those wavelengths.", "Sunlight (AM1.5G) offers 5.6 mA/cm² above the band gap of 2.55 eV, of which a film 500 nm thick on a mirror, with no reflection at its front, absorbs 2.7. With only the radiative loss of a perfect absorber with that gap, a film's efficiency would be 5.6%.", "The remaining notes are on the crystal's structure and ground state.", "The magnetic order is undecided, since the lowest states are too close to rank with confidence.", "The gap depends on the order: in r²SCAN+U and on the same k-points, another state, with opposed spins and no net moment, has a gap that is 0.14 eV wider."]}, "run_times": {"this_property": ["HSE06 single point with band energies, 2 runs (9 atoms, 3×3×3 k-mesh, bands at 6 k-points, spin-polarised): 7.2 to 36 min each on 16 vCPUs (Intel Xeon).", "PBEsol+U single point, 2 runs (9 atoms, 9 k-points, spin-polarised): 17 to 37 s each on 4 vCPUs (Intel Xeon).", "PBEsol+U search for the lowest filling of the orbitals (9 atoms, 9 k-points, spin-polarised, light settings): 2.8 min on 4 vCPUs (Intel Xeon).", "r²SCAN+U single point with independent-particle optics, 2 runs (9 atoms, 144 k-points, spin-polarised): 1.7 min (1 k-point for the optics, 33 empty bands) and 18 min (78 empty bands, k·p interpolation between the k-points) on 16 vCPUs (Intel Xeon).", "Together these used 17 vCPU-hours."]}}